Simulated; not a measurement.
{"formula": "Zr3Fe7ZnAl", "space_group": "R3m", "property": "altermagnetism and spin splitting", "method": {"name": "r²SCAN", "program": "dft", "known_error": "Its classing of a given order agreed with a second analysis for all 137 antiferromagnets in our tests, so it is as sure as the calculated order and structure."}, "notes": ["The remaining notes are on the crystal's structure and ground state.", "r²SCAN puts the magnetic metals Cr, Fe and Co too low in energy beside many of their compounds, so one that has been made can seem unstable, most of all where that element is among its competing phases.", "r²SCAN can give a metal moments that are too large, or that the real one lacks, and can choose the wrong order."], "values": {"is_altermagnet": false, "largest_spin_moment_within_a_sphere_μB": 2.42}, "structure": {"cell": {"a": 4.948, "c": 24.411}, "sites": [["Zr", "3a", 0, 0, 0], ["Zr", "3a", 0, 0, 0.1263], ["Zr", "3a", 0, 0, 0.5066], ["Fe", "3a", 0, 0, 0.3143], ["Fe", "9b", 0.1659, 0.8341, 0.3961], ["Fe", "9b", 0.1674, 0.8326, 0.9004], ["Zn", "3a", 0, 0, 0.815], ["Al", "3a", 0, 0, 0.6285]], "relaxed_in": "r²SCAN", "starting_structure": "a calculated one, made by putting other elements into a structure from the Materials Project or the Crystallography Open Database and relaxing it with the learned potential PET-OMat"}, "ground_state": {"method": "r²SCAN", "program": "dft", "energy_above_hull_meV_per_atom": 60, "magnetic_order": "antiferromagnetic"}, "notes_on_the_results": {"notes": ["In the calculated order, spins are parallel out to 4.29 Å, and opposed in all of the Fe2–Fe3 pairs at 4.41 Å and in none at 4.88 Å. An element's sites are numbered as they come in the structure. The real crystal's pattern can be another.", "It isn't an altermagnet, since a translation takes one spin's atoms to the other's, which makes the two spins' bands the same at every k-point. None of the orders that were searched is one."]}}